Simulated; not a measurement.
{"series": "dissociative adsorption, as the face changes (reaction: GeH₃C₄H₉(g) → GeH₂C₄H₉* + H*; crystal: Si; cover of the other sites: none)", "what_changes": "the face", "about": "These values are gathered from the members' own records, and the series may have further members that aren't given here. A pair of members is compared in the methods that have both. The methods disagree on it if two put it in opposite orders, each by more than any stated margin, and it's otherwise too close to tell if one is within that margin. Signs are counted likewise. A percentage is null where the mean size is within the margin. Agreement between methods doesn't show that they're right.", "quantities": [{"quantity": "the barrier from the lowest earlier minimum on the surface to the saddle, in eV", "methods_and_checks": ["Plane-wave PAW DFT on slabs in the DFT code, with no zero-point terms. A learned potential proposed the structures, r²SCAN+rVV10 converged them, and any other method is a single point on those. This sort of step missed our check against measurements. Against 3 measured activation energies of hydrides' and HCl's sticking on Si(001) and Ge(001), with zero-point terms added and the lowest of our mechanisms for each, r²SCAN+rVV10 was off by 0.33 eV on average (98% of their mean size), and too low in each. On the same structures the error was 0.26 eV (77%) in HSE06-D3(BJ), 0.21 eV (62%) in rev-vdW-DF2, 0.19 eV (57%) in RPBE. An apparent activation energy of sticking is only a rough measure of the saddle's energy from the gas. RPBE has no dispersion term, so can put a state that dispersion binds, as it does a large adsorbed molecule, far too high. The methods' agreement is therefore also counted without it."], "members": [{"member": "(001)-2×1, at the two atoms of one dimer (bare Si and bare Si)", "r²SCAN+rVV10": 0.31, "HSE06-D3(BJ)": 0.32, "rev-vdW-DF2": 0.33, "RPBE": 0.26}, {"member": "(111)-2×2 with adatoms, at an adatom and the nearest rest atom (bare Si and bare Si)", "note": "Its own record lists a doubt.", "r²SCAN+rVV10": 0.77, "HSE06-D3(BJ)": 0.83, "rev-vdW-DF2": 0.72, "RPBE": 0.79}], "agreement": {"margin": 0.03, "all methods but RPBE": {"on_each_member's_sign": {"agree": 2, "disagree": 0}, "on_each_pair's_order": {"agree": 1, "disagree": 0}}, "all methods": {"on_each_member's_sign": {"agree": 2, "disagree": 0}, "on_each_pair's_order": {"agree": 1, "disagree": 0}}, "HSE06-D3(BJ) against r²SCAN+rVV10": {"on_each_member's_sign": {"agree": 2, "disagree": 0}, "on_each_pair's_order": {"agree": 1, "disagree": 0}, "mean_difference": 0.035, "mean_absolute_difference_as_percent_of_the_mean_size": 6.5, "mean_absolute_difference_in_changes_between_members_as_percent_of_their_mean_size": 10.9}, "rev-vdW-DF2 against r²SCAN+rVV10": {"on_each_member's_sign": {"agree": 2, "disagree": 0}, "on_each_pair's_order": {"agree": 1, "disagree": 0}, "mean_difference": -0.015, "mean_absolute_difference_as_percent_of_the_mean_size": 6.5, "mean_absolute_difference_in_changes_between_members_as_percent_of_their_mean_size": 15.2}, "RPBE against r²SCAN+rVV10": {"on_each_member's_sign": {"agree": 2, "disagree": 0}, "on_each_pair's_order": {"agree": 1, "disagree": 0}, "mean_difference": -0.015, "mean_absolute_difference_as_percent_of_the_mean_size": 6.5, "mean_absolute_difference_in_changes_between_members_as_percent_of_their_mean_size": 15.2}}}, {"quantity": "the largest rise on the whole way from the reactants to the products, any desorption included, in eV", "methods_and_checks": ["Plane-wave PAW DFT on slabs in the DFT code, with no zero-point terms. A learned potential proposed the structures, r²SCAN+rVV10 converged them, and any other method is a single point on those. This sort of step missed our check against measurements. Against 3 measured activation energies of hydrides' and HCl's sticking on Si(001) and Ge(001), with zero-point terms added and the lowest of our mechanisms for each, r²SCAN+rVV10 was off by 0.33 eV on average (98% of their mean size), and too low in each. On the same structures the error was 0.26 eV (77%) in HSE06-D3(BJ), 0.21 eV (62%) in rev-vdW-DF2, 0.19 eV (57%) in RPBE. An apparent activation energy of sticking is only a rough measure of the saddle's energy from the gas. RPBE has no dispersion term, so can put a state that dispersion binds, as it does a large adsorbed molecule, far too high. The methods' agreement is therefore also counted without it."], "members": [{"member": "(001)-2×1, at the two atoms of one dimer (bare Si and bare Si)", "r²SCAN+rVV10": 0.31, "HSE06-D3(BJ)": 0.32, "rev-vdW-DF2": 0.33, "RPBE": 0.26}, {"member": "(111)-2×2 with adatoms, at an adatom and the nearest rest atom (bare Si and bare Si)", "note": "Its own record lists a doubt.", "r²SCAN+rVV10": 0.77, "HSE06-D3(BJ)": 0.83, "rev-vdW-DF2": 0.72, "RPBE": 1.05}], "agreement": {"margin": 0.03, "all methods but RPBE": {"on_each_member's_sign": {"agree": 2, "disagree": 0}, "on_each_pair's_order": {"agree": 1, "disagree": 0}}, "all methods": {"on_each_member's_sign": {"agree": 2, "disagree": 0}, "on_each_pair's_order": {"agree": 1, "disagree": 0}}, "HSE06-D3(BJ) against r²SCAN+rVV10": {"on_each_member's_sign": {"agree": 2, "disagree": 0}, "on_each_pair's_order": {"agree": 1, "disagree": 0}, "mean_difference": 0.035, "mean_absolute_difference_as_percent_of_the_mean_size": 6.5, "mean_absolute_difference_in_changes_between_members_as_percent_of_their_mean_size": 10.9}, "rev-vdW-DF2 against r²SCAN+rVV10": {"on_each_member's_sign": {"agree": 2, "disagree": 0}, "on_each_pair's_order": {"agree": 1, "disagree": 0}, "mean_difference": -0.015, "mean_absolute_difference_as_percent_of_the_mean_size": 6.5, "mean_absolute_difference_in_changes_between_members_as_percent_of_their_mean_size": 15.2}, "RPBE against r²SCAN+rVV10": {"on_each_member's_sign": {"agree": 2, "disagree": 0}, "on_each_pair's_order": {"agree": 1, "disagree": 0}, "mean_difference": 0.115, "mean_absolute_difference_as_percent_of_the_mean_size": 30.6, "mean_absolute_difference_in_changes_between_members_as_percent_of_their_mean_size": 71.7}}}, {"quantity": "the saddle's energy from the gas, in eV", "methods_and_checks": ["Plane-wave PAW DFT on slabs in the DFT code, with no zero-point terms. A learned potential proposed the structures, r²SCAN+rVV10 converged them, and any other method is a single point on those. This sort of step missed our check against measurements. Against 3 measured activation energies of hydrides' and HCl's sticking on Si(001) and Ge(001), with zero-point terms added and the lowest of our mechanisms for each, r²SCAN+rVV10 was off by 0.33 eV on average (98% of their mean size), and too low in each. On the same structures the error was 0.26 eV (77%) in HSE06-D3(BJ), 0.21 eV (62%) in rev-vdW-DF2, 0.19 eV (57%) in RPBE. An apparent activation energy of sticking is only a rough measure of the saddle's energy from the gas. RPBE has no dispersion term, so can put a state that dispersion binds, as it does a large adsorbed molecule, far too high. The methods' agreement is therefore also counted without it."], "members": [{"member": "(001)-2×1, at the two atoms of one dimer (bare Si and bare Si)", "r²SCAN+rVV10": -0.54, "HSE06-D3(BJ)": -0.7, "rev-vdW-DF2": -0.48, "RPBE": 0.26}, {"member": "(111)-2×2 with adatoms, at an adatom and the nearest rest atom (bare Si and bare Si)", "note": "Its own record lists a doubt.", "r²SCAN+rVV10": 0.23, "HSE06-D3(BJ)": 0.13, "rev-vdW-DF2": 0.19, "RPBE": 1.05}], "agreement": {"margin": 0.03, "all methods but RPBE": {"on_each_member's_sign": {"agree": 2, "disagree": 0}, "on_each_pair's_order": {"agree": 1, "disagree": 0}}, "all methods": {"on_each_member's_sign": {"agree": 1, "disagree": 1}, "on_each_pair's_order": {"agree": 1, "disagree": 0}}, "HSE06-D3(BJ) against r²SCAN+rVV10": {"on_each_member's_sign": {"agree": 2, "disagree": 0}, "on_each_pair's_order": {"agree": 1, "disagree": 0}, "mean_difference": -0.13, "mean_absolute_difference_as_percent_of_the_mean_size": 33.8, "mean_absolute_difference_in_changes_between_members_as_percent_of_their_mean_size": 7.8}, "rev-vdW-DF2 against r²SCAN+rVV10": {"on_each_member's_sign": {"agree": 2, "disagree": 0}, "on_each_pair's_order": {"agree": 1, "disagree": 0}, "mean_difference": 0.01, "mean_absolute_difference_as_percent_of_the_mean_size": 13.0, "mean_absolute_difference_in_changes_between_members_as_percent_of_their_mean_size": 13.0}, "RPBE against r²SCAN+rVV10": {"on_each_member's_sign": {"agree": 1, "disagree": 1}, "on_each_pair's_order": {"agree": 1, "disagree": 0}, "mean_difference": 0.81, "mean_absolute_difference_as_percent_of_the_mean_size": 210.4, "mean_absolute_difference_in_changes_between_members_as_percent_of_their_mean_size": 2.6}}}, {"quantity": "the adsorption energy, in eV", "methods_and_checks": ["Plane-wave PAW DFT on slabs in the DFT code, with no zero-point terms. A learned potential proposed the structures, r²SCAN+rVV10 converged them, and any other method is a single point on those. This sort of step missed our check against measurements. Against 3 measured activation energies of hydrides' and HCl's sticking on Si(001) and Ge(001), with zero-point terms added and the lowest of our mechanisms for each, r²SCAN+rVV10 was off by 0.33 eV on average (98% of their mean size), and too low in each. On the same structures the error was 0.26 eV (77%) in HSE06-D3(BJ), 0.21 eV (62%) in rev-vdW-DF2, 0.19 eV (57%) in RPBE. An apparent activation energy of sticking is only a rough measure of the saddle's energy from the gas. RPBE has no dispersion term, so can put a state that dispersion binds, as it does a large adsorbed molecule, far too high. The methods' agreement is therefore also counted without it."], "members": [{"member": "(001)-2×1, at the two atoms of one dimer (bare Si and bare Si)", "r²SCAN+rVV10": -0.85, "HSE06-D3(BJ)": -1.01, "rev-vdW-DF2": -0.8, "RPBE": 0.0}, {"member": "(111)-2×2 with adatoms, at an adatom and the nearest rest atom (bare Si and bare Si)", "note": "Its own record lists a doubt.", "r²SCAN+rVV10": -0.54, "HSE06-D3(BJ)": -0.7, "rev-vdW-DF2": -0.54, "RPBE": 0.26}], "agreement": {"margin": 0.03, "all methods but RPBE": {"on_each_member's_sign": {"agree": 2, "disagree": 0}, "on_each_pair's_order": {"agree": 1, "disagree": 0}}, "all methods": {"on_each_member's_sign": {"agree": 0, "disagree": 1, "too_close_to_tell": 1}, "on_each_pair's_order": {"agree": 1, "disagree": 0}}, "HSE06-D3(BJ) against r²SCAN+rVV10": {"on_each_member's_sign": {"agree": 2, "disagree": 0}, "on_each_pair's_order": {"agree": 1, "disagree": 0}, "mean_difference": -0.16, "mean_absolute_difference_as_percent_of_the_mean_size": 23.0, "mean_absolute_difference_in_changes_between_members_as_percent_of_their_mean_size": 0.0}, "rev-vdW-DF2 against r²SCAN+rVV10": {"on_each_member's_sign": {"agree": 2, "disagree": 0}, "on_each_pair's_order": {"agree": 1, "disagree": 0}, "mean_difference": 0.025, "mean_absolute_difference_as_percent_of_the_mean_size": 3.6, "mean_absolute_difference_in_changes_between_members_as_percent_of_their_mean_size": 16.1}, "RPBE against r²SCAN+rVV10": {"on_each_member's_sign": {"agree": 0, "disagree": 1, "too_close_to_tell": 1}, "on_each_pair's_order": {"agree": 1, "disagree": 0}, "mean_difference": 0.825, "mean_absolute_difference_as_percent_of_the_mean_size": 118.7, "mean_absolute_difference_in_changes_between_members_as_percent_of_their_mean_size": 16.1}}}, {"quantity": "the reaction energy, in eV", "methods_and_checks": ["Plane-wave PAW DFT on slabs in the DFT code, with no zero-point terms. A learned potential proposed the structures, r²SCAN+rVV10 converged them, and any other method is a single point on those. This sort of step missed our check against measurements. Against 3 measured activation energies of hydrides' and HCl's sticking on Si(001) and Ge(001), with zero-point terms added and the lowest of our mechanisms for each, r²SCAN+rVV10 was off by 0.33 eV on average (98% of their mean size), and too low in each. On the same structures the error was 0.26 eV (77%) in HSE06-D3(BJ), 0.21 eV (62%) in rev-vdW-DF2, 0.19 eV (57%) in RPBE. An apparent activation energy of sticking is only a rough measure of the saddle's energy from the gas. RPBE has no dispersion term, so can put a state that dispersion binds, as it does a large adsorbed molecule, far too high. The methods' agreement is therefore also counted without it."], "members": [{"member": "(001)-2×1, at the two atoms of one dimer (bare Si and bare Si)", "r²SCAN+rVV10": -2.7, "HSE06-D3(BJ)": -2.84, "rev-vdW-DF2": -2.49, "RPBE": -1.62}, {"member": "(111)-2×2 with adatoms, at an adatom and the nearest rest atom (bare Si and bare Si)", "note": "Its own record lists a doubt.", "r²SCAN+rVV10": -2.27, "HSE06-D3(BJ)": -2.51, "rev-vdW-DF2": -2.07, "RPBE": -1.4}], "agreement": {"margin": 0.03, "all methods but RPBE": {"on_each_member's_sign": {"agree": 2, "disagree": 0}, "on_each_pair's_order": {"agree": 1, "disagree": 0}}, "all methods": {"on_each_member's_sign": {"agree": 2, "disagree": 0}, "on_each_pair's_order": {"agree": 1, "disagree": 0}}, "HSE06-D3(BJ) against r²SCAN+rVV10": {"on_each_member's_sign": {"agree": 2, "disagree": 0}, "on_each_pair's_order": {"agree": 1, "disagree": 0}, "mean_difference": -0.19, "mean_absolute_difference_as_percent_of_the_mean_size": 7.6, "mean_absolute_difference_in_changes_between_members_as_percent_of_their_mean_size": 23.3}, "rev-vdW-DF2 against r²SCAN+rVV10": {"on_each_member's_sign": {"agree": 2, "disagree": 0}, "on_each_pair's_order": {"agree": 1, "disagree": 0}, "mean_difference": 0.205, "mean_absolute_difference_as_percent_of_the_mean_size": 8.2, "mean_absolute_difference_in_changes_between_members_as_percent_of_their_mean_size": 2.3}, "RPBE against r²SCAN+rVV10": {"on_each_member's_sign": {"agree": 2, "disagree": 0}, "on_each_pair's_order": {"agree": 1, "disagree": 0}, "mean_difference": 0.975, "mean_absolute_difference_as_percent_of_the_mean_size": 39.2, "mean_absolute_difference_in_changes_between_members_as_percent_of_their_mean_size": 48.8}}}]}